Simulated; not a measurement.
{"formula": "RuI2Br", "space_group": "Amm2", "property": "optical response and colour of a metal", "method": {"name": "r²SCAN+rVV10", "program": "dft", "known_error": "In our tests on 21 metals, its reflectance near 633 nm missed the measured one by 4 percentage points in the median, but by 19 to 28 in copper, TiN and AuAl₂, and in an earlier test by 38 in VN."}, "notes": ["The spectrum is that of independent particles, without local fields or spin–orbit coupling. The free electrons' damping isn't calculated, but taken as 0.1 eV. The transitions between bands are smeared by 0.1 eV, and their lifetimes, which would smooth peaks and dips, are left out.", "A reflectance is a flat surface's at normal incidence, and the colour is that of its mirror reflection in daylight. They and ε are means over polarisations. The film is free-standing and has that mean ε, and the sunlight is AM1.5G. The sphere is far smaller than the wavelength, and a value for a range is a mean over photon energy. The dip is the lowest clear local minimum from 390 to 750 nm, and its place is only rough.", "Local fields would change ε most for light polarised perpendicular to its chains."], "caution": "Some of these results are doubtful; see the notes after them.", "values": {"unscreened_plasma_energy_of_free_electrons_eV": null, "polarisation_of_plasmon_and_onset": "none, as they are those of the mean ε", "lowest_plasmon_eV": null, "interband_onset_eV": null, "reflectance_percent": {"450 nm": 31, "550 nm": 33, "633 nm": 29, "650 nm": 30}, "permittivity_at_633_nm": {"ε1": 8.4, "ε2": 5.0}, "dip_in_reflectance": {"wavelength_nm": 640, "reflectance_percent": 29}, "interband_ε2": {"0.5 eV": 3.1, "0.75 eV": 2.8, "1 eV": 1.1, "1.25 eV": 1.6, "1.5 eV": 3.5, "2 eV": 5.2, "3 eV": 6.3, "5 eV": 3.4}, "colour_CIELAB": {"L*": 63, "a*": -3, "b*": 2, "C*": 4}, "sunlight_absorbed_by_an_opaque_piece_percent": 70, "daylight_through_a_10_nm_film_percent": 48, "width_of_hyperbolic_range_eV": 0.0, "absorption_of_a_small_sphere_in_water_um2_per_um3": {"400 to 700 nm": 13, "700 to 1350 nm": 1.7}, "mean_interband_ε2_from_800_to_2500_nm": 2.3}, "structure": {"cell": {"a": 6.085, "b": 11.773, "c": 6.904}, "sites": [["Ru", "4c", 0.278, 0, 0], ["I", "2a", 0, 0, 0.3092], ["I", "2b", 0.5, 0, 0.6707], ["I", "4d", 0, 0.1559, 0.851], ["Br", "4e", 0.5, 0.1548, 0.1514]], "relaxed_in": "r²SCAN+rVV10", "starting_structure": "a calculated one from the Open Quantum Materials Database"}, "ground_state": {"method": "r²SCAN+rVV10", "program": "dft", "energy_above_hull_meV_per_atom": 7, "magnetic_order": "none"}, "notes_on_the_results": {"notes": ["In this method it is a semimetal, whose few free carriers depend on how the Fermi level is smeared. Their plasma energy comes out about 0.2 eV (0.2 along a, 0.2 along b and 0.3 along c), which is too rough to count as a value, and the plasmon gets none either.", "Up to 8 eV, the mean ε₂ of the transitions between bands has 5 peaks, of which the lowest in energy and the most prominent are 3.7 at 0.6 eV, 8.6 at 1.7 eV, 8.6 at 2.6 eV and 6.0 at 3.7 eV. It is already over 1 at 0.3 eV, the lowest energy that is looked at, so no onset is given.", "At 633 nm, depending on the polarisation, it reflects 31% along a, 27% along b and 29% along c, a contrast of 4 points.", "Between 0.5 and 5 eV, a small sphere of it in water absorbs with its most prominent peak at 3.96 eV, where its cross-section for each volume is 37 μm² per μm³ and ε is 0.81 + 5.5i for the polarisation that absorbs most. By 5 eV that cross-section has risen further, to 47. The sphere's plasmon needs ε₁ near −3.5 and a small ε₂.", "From 4.53 eV to 5.28 eV, ε₁ is negative for one polarisation and positive for another. But to count as hyperbolic it has to be larger in size than ε₂ in both, and no such range is 0.05 eV wide. Within that stretch it comes nearest at 4.72 eV, where ε is −2.3 + 5.7i along a, 3.3 + 3.5i along b and 3.2 + 3.0i along c.", "The remaining notes are on the crystal's structure and ground state.", "The ground state's bands, in r²SCAN+rVV10, touch or overlap only slightly, and that functional can close a real gap.", "Spin–orbit coupling takes the ground state's density of states at the Fermi level from 0.14 to 0.07 per eV per atom."]}, "run_times": {"this_property": ["r²SCAN+rVV10 single point with independent-particle optics (8 atoms, 240 k-points, 120-point k-mesh for the optics, 135 bands, k·p interpolation between the k-points): 3.3 min on 4 vCPUs (Intel Xeon)."]}}